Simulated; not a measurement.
{"property": "formation energy and charge levels of a defect in a 2D semiconductor or insulator", "host": "monolayer MoS₂ (2H) under 2% biaxial tension", "formula": "MoS2", "defect": "the atoms of OH on a site of S", "symbol": "OH_S", "series": ["Groups on a site of S, in monolayer MoS₂ under 2% biaxial tension, with what is put in changing", "OH_S in monolayer MoS₂, with the biaxial strain changing"], "method": "Plane-wave PAW DFT in our DFT code, on a free-standing monolayer that repeats only in its plane, with no symmetry and no vibrations. r²SCAN+rVV10 made 75 rough relaxations in a cell of 48 sites at one k-point, from different sites, remade bonds, random moves and net spins, and from the lowest neutral shapes among 120 relaxations in a learned potential. The search had no starts from the learned potential PET-MAD. In 3,051 other cases its starts gave a neutral form over 0.1 eV (4% of a typical gap) below the other first starts' in 1.0%, and such a form of another defect in 2.4%. That test covered only neutral states. r²SCAN+rVV10 relaxed the lowest few at each charge in the main cell of 108 sites at Γ, and HSE06, which has no dispersion here, relaxed the lowest few of those, and each charge's shape at the next. r²SCAN+rVV10 also tried HSE06's lowest. rev-vdW-DF2 relaxed only r²SCAN+rVV10's lowest, or failing that HSE06's. Each of these three functionals has its own lattice, which is strained and held. Forces were brought under 0.025 eV/Å. The charges from −2 to +2 were tried. The screened hybrid is a single point on HSE06's structure. It is r²SCAN with a share of exact exchange that follows the sheet's calculated screening, from 6% at short range to 100% at long range. Spin–orbit coupling is only in the values that name it, which are single points with any moment along the normal. Each listed charge's lowest state in the main cell was tested by our DFT code's search for lower electronic states. A charged cell is corrected to a lone defect by our own form of the dielectric-slab correction (after Komsa and others, Phys. Rev. X 4, 031044), with r²SCAN+rVV10's static polarisabilities and the far atoms' potentials.", "lab_check_and_known_error": "This kind missed its lab check for levels, sites and ionisation energies, and passed it for the type of doping. The levels were measured by tunnelling in Mo and W dichalcogenides on substrates, while these sheets are free, and are themselves uncertain by 0.1 to 0.35 eV. With spin–orbit shifts added, HSE06's one-electron levels missed 21 measured depths by 0.30 eV on average (14% of the gap, against a mark of 10%), mostly by being shallower, and ordered 87% of clearly different pairs rightly. Its charge transition levels missed 12 by 0.29 eV (15%), the screened hybrid's by 0.27 (14%), and both ordered only 55% rightly. HSE06 had the measured type of doping in 24 of 26 cases, and the site, shape or spin in 10 of 14, some of them measured on thicker crystals, and two hosts' ionisation energies missed by 3% on average. Before doubtful measurements were set aside those were 25 of 29, 10 of 15 and, for three hosts, 6%. No formation energy was checked against a measurement. In r²SCAN+rVV10, and mostly in Mo and W dichalcogenides, a cell about twice as large moved formation energies and levels by 0.02 eV on average (under 1% of the mean energy or gap), though a shallow carrier's can move by 0.2. In that functional VASP repeated 49 formation energies to 0.02 eV on average (0.7% of their mean size), and 99 levels to under 0.01 eV (0.3% of the gap). In 59 cases from across this kind, a search with three times the starts found an HSE06 state that was over 0.1 eV lower (4% of a typical gap) at 10 of 195 charges, by up to 0.85 eV, though at none in a Mo or W dichalcogenide.", "definitions": "A defect counts as named while its guests stay near their sites and no other atom leaves its own by most of a bond. Other defects of the same atoms, such as swaps, weren't searched in full. Charge transition levels are thermodynamic, between the lowest shapes and spins found at each charge, and include the weakly screened energy of charging a sheet in vacuum. Of the band gaps, only the screened hybrid's and G₀W₀'s have that energy too, so a level just beyond another method's edge (a negative depth) can be inside a free sheet's gap. The screened hybrid's depths can be a few tenths of an eV too large, as its gap is mostly wider than G₀W₀'s and lacks spin–orbit coupling. A substrate or a dielectric would narrow the gap, and make donors and acceptors shallower. A carrier spreads over the cell if its mean weight on the outer half of the atoms is over 60% of that on all. A charge that is only such a carrier isn't counted, and a method that doesn't hold a charge has no value for its levels. A defect that is positive at mid-gap acts as a donor, and one that is negative as an acceptor, while a neutral one may still be a deep trap. There two charges are given where a level lies within 0.1 eV, and a neutral defect's spread carrier counts as given up. The screening length is 2π times the in-plane polarisability. One-electron levels are Kohn–Sham eigenvalues above that method's valence band, aligned by the far atoms with no charge correction. They're among the ten bands on either side of the last filled one, less those that spread over the cell. Without spin or spin–orbit coupling each holds two electrons. HSE06's solid reservoirs have r²SCAN+rVV10's cells, which are scaled to its own minimum unless they hold layers, chains or molecules. In a limit that is rich in one of the host's elements, the monolayer sets the other's, and no further compound is considered. A method in which the monolayer is unstable against its elements has no such limits. Heights count from the bent sheet, and nearest atoms are in Å from the defect's middle, with z along the normal. Moments are Hirshfeld's. A small v is a vacancy.", "notes": ["At the charge +2, r²SCAN+rVV10 didn't hold a further hole at the defect.", "At the charge -1, HSE06 didn't hold a further electron at the defect.", "At the charge -2, r²SCAN+rVV10 didn't hold a further electron at the defect."], "host_values": {"lattice_constants_Å": {"HSE06": [3.213], "r²SCAN+rVV10": [3.236], "rev-vdW-DF2": [3.233]}, "bonds_in_HSE06_Å": {"Mo–S": [2.4]}, "band_gap_eV": {"HSE06": 1.75, "screened hybrid": 2.24, "r²SCAN+rVV10": 1.29, "rev-vdW-DF2": 1.31, "r²SCAN+rVV10 with spin–orbit coupling": 1.29}, "valence_band_from_the_vacuum_eV": {"HSE06": -6.28, "screened hybrid": -6.51, "r²SCAN+rVV10": -6.02, "rev-vdW-DF2": -6.06, "r²SCAN+rVV10 with spin–orbit coupling": -6.01}, "static_screening_length_in_r²SCAN+rVV10_Å": 43.9, "formation_energy_eV_per_formula_unit": {"HSE06": -2.88, "r²SCAN+rVV10": -2.74, "rev-vdW-DF2": -2.64}}, "formation_energy_when_neutral_eV": {"caution": "Some of these results are doubtful; see the notes after them.", "from O₂ gas, H₂ gas and α-S": {"HSE06": -0.18, "r²SCAN+rVV10": -0.5, "rev-vdW-DF2": -0.36}, "on the two limits": "They are lower bounds, since a guest's own compounds with the host's elements may form first, which can raise them by several eV.", "Mo-rich, with O from O₂ gas and H from H₂ gas": {"HSE06": -1.62, "r²SCAN+rVV10": -1.87, "rev-vdW-DF2": -1.68}, "S-rich, with O from O₂ gas and H from H₂ gas": {"HSE06": -0.18, "r²SCAN+rVV10": -0.5, "rev-vdW-DF2": -0.36}, "notes_on_the_results": {"caution": ["The defect overlaps its images, so this value depends on the cell's size. In r²SCAN+rVV10 it moves by +0.15 eV from Γ to the zone's boundary. In r²SCAN+rVV10 and rev-vdW-DF2 a carrier spreads over the cell, unlike in HSE06."]}}, "charge_with_the_Fermi_level_at_mid_gap": {"HSE06": "+1", "screened hybrid": "+1", "r²SCAN+rVV10": "+1", "rev-vdW-DF2": "+1"}, "charges_stable_within_the_gap": {"HSE06": [1, 0], "screened hybrid": [1, 0]}, "charge_transition_levels": [{"transition": "(+1/0)", "caution": "Some of these results are doubtful; see the notes after them.", "from_the_vacuum_eV": {"HSE06": -5.09, "screened hybrid": -5.06, "r²SCAN+rVV10": -5.18, "rev-vdW-DF2": -5.17, "r²SCAN+rVV10 with spin–orbit coupling": -5.18}, "above_the_valence_band_eV": {"HSE06": 1.19, "screened hybrid": 1.45, "r²SCAN+rVV10": 0.84, "rev-vdW-DF2": 0.89, "r²SCAN+rVV10 with spin–orbit coupling": 0.84}, "below_the_conduction_band_eV": {"HSE06": 0.57, "screened hybrid": 0.79, "r²SCAN+rVV10": 0.46, "rev-vdW-DF2": 0.42, "r²SCAN+rVV10 with spin–orbit coupling": 0.45}, "notes_on_the_results": {"caution": ["The defect overlaps its images, so this value depends on the cell's size. In r²SCAN+rVV10 it moves by +0.15 eV from Γ to the zone's boundary. In r²SCAN+rVV10, rev-vdW-DF2 and r²SCAN+rVV10 with spin–orbit coupling a carrier spreads over the cell, unlike in HSE06."]}}], "agreement_of_the_methods": "HSE06, r²SCAN+rVV10 and rev-vdW-DF2 agree on the sign of the formation energy from the elements, and span 0.32 eV, or 64% of the largest. HSE06, screened hybrid, r²SCAN+rVV10 and rev-vdW-DF2 agree on its charge at mid-gap. From the vacuum, the 4 functionals' (+1/0) levels span 0.12 eV, or 7% of HSE06's gap.", "states": [{"charge": 1, "method": "HSE06", "net_spin_μB": 0, "structure": "One O lies 0.39 Å inwards from a site of S, with 1 H at 0.96 Å and 3 Mo at 2.18 Å. One H lies 0.58 Å outwards from a site of S, with 1 O at 0.96 Å.", "Bader_charges_e": ["O -1.22", "H +0.64"], "one_electron_levels_in_the_gap_eV": {"HSE06": [], "r²SCAN+rVV10 with spin–orbit coupling": []}, "charge_correction_eV": 0.76, "nearest_atoms": ["O 0.00 0.00 1.12", "H 0.00 0.00 2.08", "Mo 0.00 -1.84 -0.04", "Mo 1.60 0.92 -0.04", "Mo -1.59 0.92 -0.05", "S 0.00 0.00 -1.59", "S -1.59 2.75 1.50", "S 1.59 -2.75 1.51", "S 3.18 0.00 1.51", "S 1.59 2.75 1.51", "S -3.18 0.00 1.50", "S -1.59 -2.75 1.50"]}, {"charge": 0, "method": "HSE06", "net_spin_μB": 1, "structure": "One O lies 0.41 Å inwards from a site of S, with 1 H at 0.96 Å and 3 Mo at 2.17 and 2.21 (×2) Å. One H lies 0.55 Å outwards from a site of S, with 1 O at 0.96 Å.", "largest_moments_μB": ["Mo 0.44", "Mo 0.44", "Mo -0.19"], "Bader_charges_e": ["O -1.23", "H +0.62"], "one_electron_levels_in_the_gap_eV": {"HSE06": ["1.17: up, filled, 75% on Mo, 22% on S"], "r²SCAN+rVV10 with spin–orbit coupling": []}, "nearest_atoms": ["O 0.00 0.00 1.09", "H 0.00 0.00 2.05", "Mo 0.00 -1.85 -0.05", "Mo -1.65 0.91 -0.06", "Mo 1.65 0.91 -0.06", "S 0.00 0.02 -1.58", "S 1.59 -2.75 1.50", "S -1.59 -2.75 1.50", "S -1.60 2.75 1.50", "S 1.60 2.75 1.50", "S 3.21 -0.02 1.51", "S -3.21 -0.02 1.51"]}], "lowest_neutral_shapes_of_the_search": [{"method": "r²SCAN+rVV10, roughly, in the small cell", "above_the_lowest_eV": 0.0, "net_spin_μB": 1, "structure": "One O lies 0.41 Å inwards from a site of S, with 1 H at 0.97 Å and 3 Mo at 2.20 Å. One H lies 0.55 Å outwards from a site of S, with 1 O at 0.97 Å."}, {"method": "r²SCAN+rVV10, roughly, in the small cell", "above_the_lowest_eV": 0.07, "net_spin_μB": 1, "structure": "One O lies 0.32 Å inwards and 0.18 Å sideways from a site of S, with 1 H at 0.97 Å and 3 Mo at 2.16 (×2) and 2.49 Å. One H lies 0.63 Å outwards and 0.37 Å sideways from a site of S, with 1 O at 0.97 Å."}, {"method": "r²SCAN+rVV10, roughly, in the small cell", "above_the_lowest_eV": 0.78, "net_spin_μB": 1, "structure": "One O lies 0.50 Å inwards from a site of S, with 3 Mo at 2.07 Å. One H lies 1.03 Å beyond the sheet's outer plane of atoms, leaning from its nearest atom, with 1 S at 1.37 Å."}, {"method": "r²SCAN+rVV10, roughly, in the small cell", "above_the_lowest_eV": 0.87, "net_spin_μB": 1, "structure": "One O lies 0.51 Å inwards and 0.06 Å sideways from a site of S, with 3 Mo at 2.05 (×2) and 2.08 Å. One H lies 1.23 Å beyond the sheet's outer plane of atoms, in line with a site of S along the normal, with 1 S at 1.36 Å."}], "run_times": ["r²SCAN+rVV10 single point in our DFT code (48 atoms): 21 s on 4 vCPUs (Intel Xeon).", "r²SCAN+rVV10 rough relaxations of the search, up to eight in turn, in our DFT code, 15 runs (49 atoms): 145 to 3,543 s each on 4 vCPUs (AMD EPYC, AMD EPYC 9755).", "relaxations with a learned potential, and not DFT (49 atoms): 11 s on one shared H100.", "r²SCAN+rVV10 single point in our DFT code, 4 runs (108 to 109 atoms): 31 to 155 s each on 16 vCPUs (AMD EPYC, AMD EPYC 9755, Intel Xeon, Intel Xeon 6975P-C).", "r²SCAN+rVV10 relaxation in our DFT code, 10 runs (109 atoms): 86 to 908 s each on 16 vCPUs (AMD EPYC 9755, Intel Xeon 6975P-C, Intel Xeon Platinum 8488C).", "HSE06 single point in our DFT code (108 atoms): 224 s on 16 vCPUs (Intel Xeon).", "HSE06 relaxation in our DFT code, 3 runs (109 atoms): 14 to 31 s each on one H100.", "HSE06 search for a lower electronic state in our DFT code, 2 runs (109 atoms): 46 to 59 s each on one H100.", "r²SCAN+rVV10 search for a lower electronic state in our DFT code, 2 runs (109 atoms): 759 to 857 s each on 16 vCPUs (AMD EPYC 9755).", "screened hybrid single point in our DFT code (108 atoms): 23 s on one H100.", "screened hybrid single point with a search for a lower electronic state in our DFT code, 2 runs (109 atoms): 38 to 116 s each on one H100.", "rev-vdW-DF2 single point in our DFT code (108 atoms): 35 s on 16 vCPUs (AMD EPYC).", "rev-vdW-DF2 relaxation with a search for a lower electronic state in our DFT code, 2 runs (109 atoms): 128 to 410 s each on 16 vCPUs (AMD EPYC 9755).", "r²SCAN+rVV10 spin–orbit single point in our DFT code (108 atoms): 21 s on one H100.", "r²SCAN+rVV10 spin–orbit single point with a search for a lower electronic state in our DFT code, 2 runs (109 atoms): 21 to 64 s each on one H100."]}